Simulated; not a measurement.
{"formula": "Na3Er(PO4)2", "space_group": "C2/m", "property": "band gap", "method": {"name": "HSE06, without phonons or spin–orbit coupling", "program": "our DFT code"}, "notes": ["Real 4f levels can lie within the gap, and absorb light below it.", "Coordinates of k are in the reciprocal axes of the conventional cell.", "The remaining notes are on the crystal's structure and ground state.", "Er is calculated as trivalent, with its 4f electrons held in the core, so their moment and levels are left out. Its PAW file is pslibrary's, regenerated with an added f projector that was set by agreement with VASP."], "structure": {"cell": {"a": 8.796, "b": 5.569, "c": 7.03, "beta": 90.03}, "sites": [["Na", "2a", 0, 0, 0], ["Na", "4i", 0.3144, 0, 0.7867], ["Er", "2c", 0, 0, 0.5], ["P", "4i", 0.3472, 0, 0.2725], ["O", "4i", 0.2495, 0, 0.4541], ["O", "4i", 0.2465, 0, 0.0981], ["O", "8j", 0.0472, 0.2746, 0.7265]], "relaxed_in": "r²SCAN", "starting_structure": "a guess, made by putting other elements into another crystal's structure, and relaxing or resizing it with learned potentials"}, "values": {"band_gap_eV": 6.67, "gap_type": "indirect", "valence_top_at": "zone-boundary point k = (1, 0, 0)", "conduction_bottom_at": "Γ", "least_direct_gap_eV": 6.7, "least_direct_gap_at": "Γ"}, "ground_state": {"method": "r²SCAN", "program": "our DFT code", "energy_above_hull_meV_per_atom": 0, "band_gap_eV": 5.58, "magnetic_order_without_4f_moments": "none"}, "notes_on_the_results": {"on_the_method": {"known_error": "In our tests on 19 crystals other than halides to which it gave over 6 eV, HSE06 missed the measured gap, mostly an edge of absorption, by 0.65 eV on average, and was usually too narrow."}}, "run_times": {"this_property": ["Our DFT code, HSE06 single point with band energies (14 atoms, 36 k-points, bands at 3 k-points): 54 s on 16 vCPUs (Intel Xeon)."]}}